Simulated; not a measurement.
{"formula": "DyFeGe2O7", "space_group": "C2/m", "property": "electric field gradients and quadrupole couplings", "method": {"name": "r²SCAN+U (U = 2.5 eV on Fe)", "program": "our DFT code", "known_error": "In our tests on 74 crystals, none a known magnet or with a U, 83 quadrupole couplings lay typically 10% from the measured ones, but small ones can be far off, and in four salts with nearly degenerate d orbitals Fe's Mössbauer splittings were mostly 1.6 to 3 times too large."}, "notes": ["The gradients are for atoms at rest. Vzz is the tensor's principal value of largest size. A coupling is the size of eQVzz/h, for the isotope's tabulated quadrupole moment Q (Stone, IAEA, INDC(NDS)-0833, 2021). A site's number counts its element's sites in the structure's order.", "The gradients are those of the magnetic state, whose order, uneven filling of the orbitals or slight distortion can give a site a gradient or an asymmetry that the structure's symmetry forbids. Where it makes a site's atoms differ, the largest is given. An NQR line leaves out the hyperfine field of that order, which would split it.", "Any hyperfine field from the 4f moments of Dy is left out.", "The remaining notes are on the crystal's structure and ground state.", "Dy is calculated as trivalent, with its 4f electrons held in the core, so their moment and levels are left out. Its PAW file is pslibrary's, regenerated with an added f projector that was set by agreement with VASP.", "In our tests on oxides, the gap in r²SCAN with a U missed measured ones by 0.5 eV on average, and was about as often too wide as too narrow.", "r²SCAN+U can choose the wrong magnetic order, or give one to a crystal that really has none."], "structure": {"cell": {"a": 10.765, "b": 8.5, "c": 6.708, "beta": 117.71}, "sites": [["Dy", "4g", 0, 0.2116, 0], ["Fe", "4h", 0, 0.3028, 0.5], ["Ge", "4i", 0.2212, 0, 0.5154], ["Ge", "4i", 0.3002, 0, 0.0705], ["O", "4i", 0.1301, 0, 0.0309], ["O", "4i", 0.3166, 0, 0.8142], ["O", "4i", 0.3686, 0, 0.4656], ["O", "8j", 0.1124, 0.1651, 0.4024], ["O", "8j", 0.1128, 0.3213, 0.8298]], "relaxed_in": "r²SCAN+U (U = 2.5 eV on Fe)", "starting_structure": "a calculated one from the Materials Project"}, "values": {"sites": {"Dy": {"Vzz_1e21_V_per_m2": null}, "Fe": {"Vzz_1e21_V_per_m2": -5.06, "asymmetry": 0.46}, "Ge1": {"Vzz_1e21_V_per_m2": 5.95, "asymmetry": 0.51, "isotope": "73Ge", "quadrupole_coupling_size_MHz": 28.2, "highest_NQR_line_MHz": 4.6}, "Ge2": {"Vzz_1e21_V_per_m2": 11.0, "asymmetry": 0.01, "isotope": "73Ge", "quadrupole_coupling_size_MHz": 51.9, "highest_NQR_line_MHz": 8.65}, "O1": {"Vzz_1e21_V_per_m2": 9.05, "asymmetry": 0.23, "Vzz_axis": "towards a neighbouring Ge", "isotope": "17O", "quadrupole_coupling_size_MHz": 5.61, "highest_NQR_line_MHz": 1.66}, "O2": {"Vzz_1e21_V_per_m2": 10.4, "asymmetry": 0.41, "Vzz_axis": "at 14° to its shortest bond (to Ge)", "isotope": "17O", "quadrupole_coupling_size_MHz": 6.44, "highest_NQR_line_MHz": 1.87}, "O3": {"Vzz_1e21_V_per_m2": 8.85, "asymmetry": 0.57, "Vzz_axis": "along a (towards a neighbouring Ge)", "isotope": "17O", "quadrupole_coupling_size_MHz": 5.48, "highest_NQR_line_MHz": 1.56}, "O4": {"Vzz_1e21_V_per_m2": 9.5, "asymmetry": 0.61, "Vzz_axis": "towards a neighbouring Ge", "isotope": "17O", "quadrupole_coupling_size_MHz": 5.88, "highest_NQR_line_MHz": 1.66}, "O5": {"Vzz_1e21_V_per_m2": 7.96, "asymmetry": 0.29, "Vzz_axis": "towards a neighbouring Ge", "isotope": "17O", "quadrupole_coupling_size_MHz": 4.93, "highest_NQR_line_MHz": 1.45}}}, "ground_state": {"method": "r²SCAN+U", "program": "our DFT code", "energy_above_hull_meV_per_atom": 25, "magnetic_order_without_4f_moments": "antiferromagnetic"}, "notes_on_the_results": {"notes": ["In 10²¹ V/m², Vzz comes out as −31.9 (asymmetry 0.63) at Dy. That isn't given as a value, since the 4f electrons are frozen as a round shell, which leaves out their own gradient.", "By Löwdin's projections, O1's p orbital along the axis of Vzz holds 1.54 electrons, and the two across it 1.76 each on average; O2's p orbital along the axis of Vzz holds 1.51 electrons, and the two across it 1.79 each on average; O4's p orbital along the axis of Vzz holds 1.55 electrons, and the two across it 1.78 each on average. These counts move charge from anions to cations, so they compare only between sites with like neighbours, and to about 0.03 electron. In our tests such counts followed large changes of a gradient, but not always those of about 10%.", "The remaining notes are on the crystal's structure and ground state.", "The crystal's relaxation began in space group P2_1/m with 44 atoms in the primitive cell, and ended within 0.03 Å of the higher symmetry of space group C2/m."]}, "run_times": {"this_property": ["Our DFT code, r²SCAN+U single point with electric field gradients (88 atoms, 36 k-points, spin-polarised): 2.0 min on 16 vCPUs (AMD EPYC).", "Our DFT code, r²SCAN+U single point (88 atoms, 36 k-points, spin-polarised): 5.2 min on 16 vCPUs (Intel Xeon).", "Together these used 1.9 vCPU-hours."]}}